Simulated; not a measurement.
{"formula": "Ba7Fe(BO3)6", "space_group": "R-3", "property": "electric field gradients and quadrupole couplings", "method": {"name": "r²SCAN+U (U = 2.5 eV on Fe)", "program": "dft", "known_error": "In our tests on 74 crystals, none a known magnet or with a U, 83 quadrupole couplings lay typically 10% from the measured ones, but small ones can be far off, and in four salts with nearly degenerate d orbitals Fe's Mössbauer splittings were mostly 1.6 to 3 times too large."}, "notes": ["The gradients are for atoms at rest. Vzz is the tensor's principal value of largest size. A coupling is the size of eQVzz/h, for the isotope's tabulated quadrupole moment Q (Stone, IAEA, INDC(NDS)-0833, 2021). A site's number counts its element's sites in the structure's order.", "The gradients are those of the magnetic state, whose order, uneven filling of the orbitals or slight distortion can give a site a gradient or an asymmetry that the structure's symmetry forbids. Where it makes a site's atoms differ, the largest is given. An NQR line leaves out the hyperfine field of that order, which would split it.", "The remaining notes are on the crystal's structure and ground state.", "r²SCAN+U can choose the wrong magnetic order, or give one to a crystal that really has none."], "caution": "Some of these results are doubtful; see the notes after them.", "values": {"sites": {"Ba1": {"Vzz_1e21_V_per_m2": -8.03, "asymmetry": 0.0, "isotope": "137Ba", "quadrupole_coupling_size_MHz": 45.8, "highest_NQR_line_MHz": 22.9}, "Ba2": {"Vzz_1e21_V_per_m2": -14.3, "asymmetry": 0.58, "isotope": "137Ba", "quadrupole_coupling_size_MHz": 81.3, "highest_NQR_line_MHz": 42.9}, "Fe": {"Vzz_1e21_V_per_m2": 1.01, "asymmetry": 0.0}, "B": {"Vzz_1e21_V_per_m2": 2.59, "asymmetry": 0.21, "Vzz_axis": "at 90° to its shortest bond (to O)", "isotope": "11B", "quadrupole_coupling_size_MHz": 2.54, "highest_NQR_line_MHz": 1.28}, "O1": {"Vzz_1e21_V_per_m2": -3.8, "asymmetry": 0.78, "isotope": "17O", "quadrupole_coupling_size_MHz": 2.36, "highest_NQR_line_MHz": 0.646}, "O2": {"Vzz_1e21_V_per_m2": 6.12, "asymmetry": 0.7, "isotope": "17O", "quadrupole_coupling_size_MHz": 3.79, "highest_NQR_line_MHz": 1.05}, "O3": {"Vzz_1e21_V_per_m2": -4.87, "asymmetry": 0.85, "isotope": "17O", "quadrupole_coupling_size_MHz": 3.02, "highest_NQR_line_MHz": 0.818}}}, "structure": {"cell": {"a": 13.056, "c": 9.61}, "sites": [["Ba", "3a", 0, 0, 0], ["Ba", "18f", 0.0425, 0.471, 0.3013], ["Fe", "3b", 0, 0, 0.5], ["B", "18f", 0.059, 0.1914, 0.2531], ["O", "18f", 0.0072, 0.254, 0.2057], ["O", "18f", 0.0367, 0.1479, 0.3893], ["O", "18f", 0.0395, 0.8645, 0.1712]], "relaxed_in": "r²SCAN+U (U = 2.5 eV on Fe)", "starting_structure": "a guess, made by putting other elements into another crystal's structure, and relaxing or resizing it with learned potentials"}, "ground_state": {"method": "r²SCAN+U", "program": "dft", "energy_above_hull_meV_per_atom": 5, "magnetic_order": "ferromagnetic", "kind_of_order_is_decided_in_this_method": false}, "notes_on_the_results": {"notes": ["By Löwdin's projections, B's p orbital along the axis of Vzz holds 0.56 electrons, and the two across it 0.65 each on average. These counts move charge from anions to cations, so they compare only between sites with like neighbours, and to about 0.03 electron. In our tests an imbalance of under 0.2 electron followed the gradient poorly.", "At Ba1, Ba2, Fe, O1, O2 and O3, a coarser mesh of k-points may change the gradient by up to a quarter, or by 0.04 × 10²¹ V/m² where it is small.", "Where the asymmetry is near 1, Vzz's sign and axis say little.", "The remaining notes are on the crystal's structure and ground state.", "The magnetic order is undecided, since the lowest states are too close to rank with confidence.", "The Fe ions lie on a symmetry axis and, by a rough count from the net moment, may have their d level partly filled. Uniform strains that split it led to no clearly lower state, but no run started from a Jahn–Teller distortion that alternates from ion to ion. So r²SCAN+U could have missed a gap that needs such a distortion, or an order of the orbitals or charges.", "The electrons with a U may settle in several states, and this is the lowest that a search found in this cell.", "The ground state's Fermi level lies less than 0.1 eV below a gap of about 2.4 eV, with 1 hole between them for every 32 atoms. A functional without exact exchange, or a high symmetry, can spread out a carrier that the real crystal traps.", "The crystal comes out as a metal with its U, which suits insulators: a U favours moments, and an order of charges or orbitals that would open a gap can be missed."]}, "run_times": {"this_property": ["r²SCAN+U single point with electric field gradients, 2 runs (32 atoms, spin-polarised): 45 s (5×5×5 k-mesh) and 68 s (208 k-points) on 16 vCPUs (AMD EPYC).", "r²SCAN+U single point (32 atoms, 6×6×6 k-mesh, spin-polarised): 82 s on 16 vCPUs (AMD EPYC).", "Together these used 52 vCPU-minutes."]}}